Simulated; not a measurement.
{"formula": "UOI3", "space_group": "C2/m", "property": "magnetic ground state among collinear orders", "method": {"name": "r²SCAN+rVV10", "program": "dft", "known_error": "On compounds of Ce, Yb and the actinides in our tests, it told rightly whether a magnet has a net moment or is an antiferromagnet in 29 of 41, and gave moments to 30 of 43 that have no magnetic order. Its competing phases and elements may have used any of our builds. Put on one zero, their energies agreed within 0.13 meV per atom in nine of ten, but about one magnetic run in fifty ended in another state."}, "notes": ["The moments are spins alone, and a site's is that within a sphere whose radius is about 0.4 of its atom's shortest bond.", "A label such as I1 counts that element's sites, in the structure's order.", "The values with spin–orbit coupling rest on a further run, with no atom moved and the spins started along c. All the others leave it out. A small change in an actinide's spin doesn't show that the coupling matters little.", "A partly filled 5f shell has several states in r²SCAN, and a calculation can end in one that is up to 0.1 eV per atom above the lowest, with another gap and another ranking of the magnetic orders.", "The moments on uranium are the spins alone, without the orbital moment, which opposes the spin and is usually as large or larger. The real moments on uranium, and their order, may be quite different, or they may vanish.", "r²SCAN puts the filled 5f levels of uranium too high and the empty ones too low, so the real gap may be much wider than r²SCAN's, as it was by 1.5 to 2 eV in our tests of three dioxides.", "With spin–orbit coupling a gap in r²SCAN+rVV10 is usually too narrow, so it needn't be nearer the real one than the gap without."], "caution": "Some of these results are doubtful; see the notes after them.", "structure": {"cell": {"a": 18.677, "b": 4.055, "c": 10.291, "beta": 118.83}, "sites": [["U", "4i", 0.1978, 0, 0.3279], ["O", "4i", 0.2751, 0, 0.5814], ["I", "4i", 0.0425, 0, 0.3251], ["I", "4i", 0.3382, 0, 0.2823], ["I", "4i", 0.3809, 0, 0.9379]], "relaxed_in": "r²SCAN+rVV10", "starting_structure": "a guess, made by putting other elements into another crystal's structure, and relaxing or resizing it with learned potentials"}, "values": {"magnetic_order": "antiferromagnetic", "kind_of_order_is_decided_in_this_method": true, "net_moment_μB_per_formula_unit": 0.0, "site_moments_μB": {"U": [1.07, -1.07, 1.03, -1.03, 0.96, -0.96], "O": 0.0, "I1": [0.06, -0.06], "I2": [0.07, -0.07], "I3": [0.06, -0.06]}, "with_spin_orbit": {"sizes_of_spin_moments_μB": {"U": {"from": 0.86, "to": 0.97}}}, "without_it_on_the_same_k_points": {"sizes_of_spin_moments_μB": {"U": {"from": 0.96, "to": 1.08}}}, "list_of_orders_from_another_structure_or_filling": [{"order": "spins opposed in 3/4 of the U–U pairs at 3.67 Å, half at 4.09 Å, all at 7.24 Å and 3/4 at 8.15 Å", "energy_meV_per_magnetic_atom": -19.0}, {"order": "spins opposed in half of the U–U pairs at 3.67 Å, all at 4.09 Å, none at 7.24 Å and half at 8.15 Å", "energy_meV_per_magnetic_atom": -17.4}, {"order": "spins opposed in half of the U–U pairs at 3.67 Å, all at 4.09 Å, all at 7.24 Å and half at 8.15 Å", "energy_meV_per_magnetic_atom": -17.3}, {"order": "spins opposed in all of the U–U pairs at 3.67 Å, none at 4.09 Å, all at 7.24 Å and none at 8.15 Å", "energy_meV_per_magnetic_atom": -17.3}, {"order": "the ground state's order (spins opposed in all of the U–U pairs at 3.67 Å, none at 4.09 Å, all at 7.24 Å and all at 8.15 Å)", "energy_meV_per_magnetic_atom": -16.1}, {"order": "parallel spins", "energy_meV_per_magnetic_atom": 0}]}, "ground_state": {"method": "r²SCAN+rVV10", "program": "dft", "energy_above_hull_meV_per_atom": 0}, "notes_on_the_results": {"notes": ["By their coarse meshes of k-points, the list's energies can be several meV off.", "The runs in the list of orders had another structure, spin state or filling of the orbitals than the ground state, so their energies don't measure the coupling of its spins.", "Spins are opposed in all of the U–U pairs at 3.71 Å and in none at 4.06 Å. The spins form alternating (001) layers, 3.1 to 5.9 Å apart.", "This is the lowest state found from 12 collinear starts. The list's distances and energies, per U, are from rougher runs with fewer k-points, on the structure to which parallel spins first relaxed. With the two compared states relaxed and with the full k-points, this state lies 3.6 meV per U below parallel spins. The order that is lowest in the list ends 0.7 meV per U above this one. The list leaves out further states, from −17.1 up.", "Parallel spins gain 30 meV per U by a distortion that changes the crystal's symmetry, to which an opposed order led, and the comparison allows for that. Much of that gain may come from another filling of the f orbitals, and not from the atoms' moves.", "A distortion to a lower symmetry shifts atoms by up to 0.09 Å, which is averaged out in the structure that is given.", "The ground state's band edges weren't searched for again with spin–orbit coupling, so its gap with that may be too wide."]}}